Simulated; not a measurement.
{"formula": "BaTa2V2O11", "space_group": "R-3m", "property": "phonon spectrum", "method": {"name": "harmonic phonons by finite displacements in r²SCAN", "program": "Our DFT code for the forces and phonopy 4.13 for the interpolation, with our own scripts for the force constants and sums", "known_error": "In our tests of r²SCAN, 11 of 136 crystals with a measured structure had an imaginary mode, and in 7 crystals whose lowest mode was at 20i to 73i cm⁻¹, VASP's lay within 9 cm⁻¹ of it."}, "notes": ["The force constants are from frozen waves at 4 distinct wavevectors, on a superlattice that is at least 11 Å across.", "The LO–TO splitting is from Born charges and ε∞ found by perturbation theory in our DFT code with r²SCAN.", "The optical frequencies at Γ are without the shift of the longitudinal modes.", "The zone's boundary is listed only where a wave doubles the cell.", "The dispersion's lines are in the reciprocal axes of the conventional cell, and run from Γ up to the wave that doubles the primitive cell. A point with * is interpolated, which is least sure for the lowest branches, and can make a real mode imaginary. At ζ = 0 the longitudinal modes have their shift for that direction.", "A negative frequency is an imaginary one.", "Wavevectors q are in the reciprocal axes of the conventional cell.", "The values leave out spin–orbit coupling.", "The remaining notes are on the crystal's structure and ground state.", "In our tests on thirteen oxides of pentavalent V, the gap in r²SCAN was from 13% narrower than the measured one to 30% wider, and more often wider.", "With spin–orbit coupling a gap in r²SCAN is usually too narrow, so it needn't be nearer the real one than the gap without."], "caution": "Some of these results are doubtful; see the notes after them.", "structure": {"cell": {"a": 5.552, "c": 28.278}, "sites": [["Ba", "3a", 0, 0, 0], ["Ta", "6c", 0, 0, 0.1307], ["V", "6c", 0, 0, 0.3984], ["O", "6c", 0, 0, 0.3404], ["O", "9d", 0.5, 0, 0.5], ["O", "18h", 0.1614, 0.8386, 0.0832]], "relaxed_in": "r²SCAN", "starting_structure": "a calculated one, made by putting other elements into a structure from the Materials Project or the Crystallography Open Database and relaxing it with the learned potential PET-OMat"}, "values": {"has_imaginary_modes": true, "most_imaginary_frequency_cm-1": -36, "most_imaginary_at": "Γ", "highest_frequency_cm-1": 1057, "optical_frequencies_at_gamma_cm-1": [-36, -36, -26, 80, 80, 115, 129, 129, 132, 145, 145, 148, 179, 181, 181, 197, 197, 218, 240, 240, 271, 272, 272, 340, 344, 344, 382, 382, 404, 421, 421, 425, 429, 429, 639, 639, 738, 738, 739, 739, 829, 950, 957, 976, 1050], "highest_longitudinal_frequency_at_gamma_cm-1": 1057, "frequencies_at_zone_boundary_cm-1": {"q = (1/2, 0, 1/2)": [-35, 51, 51, 62, 73, 86, 120, 121, 143, 149, 150, 158, 179, 194, 200, 201, 208, 209, 216, 239, 242, 251, 271, 274, 274, 290, 296, 302, 312, 347, 367, 378, 397, 418, 423, 427, 436, 644, 717, 740, 748, 750, 873, 882, 948, 948, 1020, 1036], "q = (0, 0, 3/2)": [-27, 28, 28, 34, 34, 66, 73, 73, 116, 118, 128, 128, 148, 151, 151, 154, 154, 194, 212, 212, 239, 239, 243, 273, 273, 274, 343, 343, 382, 382, 383, 418, 421, 421, 424, 430, 430, 639, 639, 736, 736, 740, 740, 940, 953, 971, 988, 1057], "q = (0, 1/2, 1)": [23, 33, 45, 62, 82, 93, 113, 124, 144, 151, 153, 168, 173, 181, 182, 199, 204, 215, 225, 239, 248, 252, 270, 276, 276, 287, 296, 309, 312, 350, 362, 367, 403, 413, 423, 427, 441, 644, 711, 740, 750, 751, 868, 889, 947, 950, 1015, 1040]}, "dispersion_cm-1": {"(ζ, 0, 0)": {"ζ = 0": [-36, -33, -26, 0, 0, 0, 80, 84, 115, 129, 129, 132, 145, 148, 175, 179, 181, 197, 197, 218, 240, 240, 244, 271, 272, 316, 340, 344, 344, 382, 382, 404, 421, 422, 425, 429, 429, 639, 704, 738, 738, 739, 829, 950, 950, 957, 976, 1050], "ζ = 3/4*": [-28, 40, 42, 54, 63, 76, 111, 116, 124, 138, 144, 163, 164, 166, 174, 175, 191, 196, 211, 212, 232, 245, 261, 262, 269, 308, 309, 324, 356, 363, 375, 391, 401, 418, 428, 430, 439, 641, 705, 738, 746, 754, 810, 919, 952, 955, 1002, 1047], "ζ = 3/2": [23, 33, 45, 62, 82, 93, 113, 124, 144, 151, 153, 168, 173, 181, 182, 199, 204, 215, 225, 239, 248, 252, 270, 276, 276, 287, 296, 309, 312, 350, 362, 367, 403, 413, 423, 427, 441, 644, 711, 740, 750, 751, 868, 889, 947, 950, 1015, 1040]}, "(ζ, ζ, 0)": {"ζ = 0": [-36, -33, -26, 0, 0, 0, 80, 84, 115, 129, 129, 132, 145, 148, 175, 179, 181, 197, 197, 218, 240, 240, 244, 271, 272, 316, 340, 344, 344, 382, 382, 404, 421, 422, 425, 429, 429, 639, 704, 738, 738, 739, 829, 950, 950, 957, 976, 1050], "ζ = 1/3*": [37, 44, 58, 81, 103, 110, 135, 141, 143, 160, 161, 173, 180, 183, 190, 197, 200, 215, 219, 226, 259, 261, 263, 264, 267, 268, 309, 316, 322, 351, 353, 353, 392, 415, 424, 425, 442, 642, 722, 725, 752, 753, 878, 885, 947, 948, 1022, 1028], "ζ = 1/2": [23, 33, 45, 62, 82, 93, 113, 124, 144, 151, 153, 168, 173, 181, 182, 199, 204, 215, 225, 239, 248, 252, 270, 276, 276, 287, 296, 309, 312, 350, 362, 367, 403, 413, 423, 427, 441, 644, 711, 740, 750, 751, 868, 889, 947, 950, 1015, 1040]}, "(0, 0, ζ)": {"ζ = 0": [-36, -36, -26, 0, 0, 0, 80, 80, 115, 129, 129, 145, 145, 148, 151, 179, 181, 181, 197, 197, 240, 240, 248, 271, 272, 272, 344, 344, 382, 382, 383, 416, 421, 421, 425, 429, 429, 639, 639, 738, 738, 739, 739, 941, 950, 976, 986, 1057], "ζ = 3/4*": [-27, -18, -18, 23, 23, 42, 77, 77, 116, 129, 129, 135, 145, 145, 148, 168, 168, 188, 206, 206, 240, 240, 246, 272, 272, 273, 343, 343, 382, 382, 383, 417, 421, 421, 425, 429, 429, 639, 639, 737, 737, 740, 740, 941, 952, 973, 988, 1057], "ζ = 3/2": [-27, 28, 28, 34, 34, 66, 73, 73, 116, 118, 128, 128, 148, 151, 151, 154, 154, 194, 212, 212, 239, 239, 243, 273, 273, 274, 343, 343, 382, 382, 383, 418, 421, 421, 424, 430, 430, 639, 639, 736, 736, 740, 740, 940, 953, 971, 988, 1057]}}, "density_of_states": {"bin_width_cm-1": 100, "percent_of_modes": [12, 22, 20, 14, 9, 0, 2, 8, 3, 6, 4], "percent_imaginary": 0.9}, "mean_frequency_cm-1": null, "zero_point_energy_meV_per_atom": null, "vibrational_entropy_J_per_K_mol_atoms": null, "isochoric_heat_capacity_J_per_K_mol_atoms": null}, "ground_state": {"method": "r²SCAN", "program": "our DFT code", "energy_above_hull_meV_per_atom": 0, "magnetic_order": "none"}, "notes_on_the_results": {"notes": ["There are imaginary modes at 3 of the 4 wavevectors that were calculated. The lowest calculated mode is 36i cm⁻¹ at Γ. It has 48% of its kinetic energy on O and 42% on Ba, and moves the atoms mostly perpendicular to c. O moves furthest. So the crystal would distort at 0 K, unless zero-point motion prevents it. Heat can make such a structure stable, which harmonic phonons can't show.", "The sums over the modes don't count as values, since they need every mode to be real. With every imaginary mode, which is 0.9% of all, taken as a real one of the same size, the sums over the zone give a mean frequency of 370 cm⁻¹, a zero-point energy of 68.8 meV per atom, and at 298 K an entropy of 22.8 and a heat capacity of 18.8 J/(K·mol of atoms). The lowest gap in the spectrum runs from 443 to 639 cm⁻¹."]}, "run_times": {"this_property": ["Our DFT code, r²SCAN single point (16 atoms, 128 k-points): 12 s on 4 vCPUs (AMD EPYC).", "Our DFT code, r²SCAN single point, 54 runs: from 12 s (16 atoms, 128 k-points) to 33 s (32 atoms, 64 k-points) on 16 vCPUs (AMD EPYC), summing to 21 min.", "Our DFT code, r²SCAN DFPT permittivity and Born charges with their ground state (16 atoms, 32 k-points, further k-points of its own for the field's response): 16 s on 16 vCPUs (AMD EPYC).", "phonopy, phonon spectrum and thermal properties from given force constants (16 atoms): 12 s on 4 vCPUs (Intel Xeon).", "phonopy, phonon density of states from given force constants (16 atoms): 6 s on 4 vCPUs (Intel Xeon).", "phonopy, phonon dispersion from given force constants (16 atoms): 2 s on 4 vCPUs (Intel Xeon).", "Together these used 5.7 vCPU-hours."]}}